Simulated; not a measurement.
{"formula": "Ba6PdPtIn", "space_group": "P312", "property": "relaxed structure and formation energy", "method": {"name": "r²SCAN", "program": "our DFT code", "known_error": "On alloys and other crystals with few anions or none in our tests, it missed measured formation enthalpies by 0.05 eV per atom and volumes by 1.5% on average. Its competing phases and elements may have used any of our builds. Put on one zero, their energies agreed within 0.13 meV per atom in nine of ten, but about one magnetic run in fifty ended in another state."}, "notes": ["A learned potential took the relaxation's first steps, and DFT finished it. No distortion of lower symmetry was looked for, except any that an order of spins or orbitals brings, so the crystal may be unstable against one.", "The values with spin–orbit coupling rest on a further run, with no atom moved. All the others leave it out. In our tests on six compounds, our DFT code and VASP differed by 0.01 eV per atom on average in the coupling's effect on the formation energy.", "The hull is built from a list of measured and predicted phases of these elements, in the same method. Most of those were relaxed by a learned potential and then loosely by DFT, which in a few left the potential's cell as it was.", "In our tests the cohesive energies of 22 transition metals missed by 0.4 eV per atom on average, and a compound carries its elements' errors in proportion.", "The states at the Fermi level are averaged over about 0.1 eV.", "The formation energy is relative to bcc Ba, fcc Pd (ferromagnetic in r²SCAN, unlike the real metal; the moments lower that metal by about 10 meV per Pd atom), fcc Pt and tetragonal In.", "Our list of phases has no other structure of this formula, so none was compared."], "structure": {"cell": {"a": 8.134, "c": 7.647}, "sites": [["Ba", "6l", 0.028, 0.3369, 0.2338], ["Pd", "1a", 0, 0, 0], ["Pt", "1c", "1/3", "2/3", 0], ["In", "1f", "2/3", "1/3", 0.5]], "relaxed_in": "r²SCAN", "before_relaxation": {"source": "a calculated one from the Alexandria database", "space_group": "P312", "cell": {"a": 8.191, "c": 7.669}, "sites": [["Ba", "6l", 0.0263, 0.3367, 0.234], ["Pd", "1a", 0, 0, 0], ["Pt", "1c", "1/3", "2/3", 0], ["In", "1f", "2/3", "1/3", 0.5]]}}, "values": {"formation_energy_eV_per_atom": -0.479, "energy_above_hull_meV_per_atom": 63, "cohesive_energy_eV_per_atom": 3.19, "band_gap_eV": 0.0, "states_at_fermi_level_per_eV_per_atom": 0.61, "unenhanced_sommerfeld_coefficient_mJ_per_K2_per_mol_of_atoms": 1.43, "density_g_per_cm3": 4.7, "volume_Å3_per_atom": 48.68, "magnetic_order": "none", "formation_energy_with_spin_orbit_eV_per_atom": -0.464, "band_gap_with_spin_orbit_eV": 0.0, "states_at_fermi_level_with_spin_orbit_per_eV_per_atom": 0.62, "dimensions_of_bonding": 3, "is_polar": false, "nearest_neighbours_Å": {"Ba–Pt": 3.15, "Ba–Pd": 3.18, "Ba–In": 3.56}, "neighbours": {"Ba": "1 Pt at 3.15 Å, 1 Pd at 3.18 Å and 1 In at 3.56 Å", "Pd": "6 Ba at 3.18 Å [octahedron, angles 84 to 94°]", "Pt": "6 Ba at 3.15 Å [octahedron, angles 85 to 94°]", "In": "6 Ba at 3.56 Å [octahedron]"}, "lowest_mixture_of_other_formulas": [{"formula": "Ba5Pd2In", "space_group": "I4/mcm", "share_of_atoms": 0.444, "formation_energy_eV_per_atom": -0.494, "structure_is_from": "Alexandria"}, {"formula": "Ba2Pt", "space_group": "R-3m", "share_of_atoms": 0.258, "formation_energy_eV_per_atom": -0.723, "structure_is_from": "Alexandria"}, {"formula": "Ba28In11", "space_group": "Imm2", "share_of_atoms": 0.197, "formation_energy_eV_per_atom": -0.395, "structure_is_by_analogy": true}, {"formula": "Ba3Pt", "space_group": "R-3", "share_of_atoms": 0.101, "formation_energy_eV_per_atom": -0.579, "structure_is_from": "our own calculations"}], "energy_above_that_mixture_meV_per_atom": 63}, "notes_on_the_results": {"notes": ["No moments survive from a start with parallel spins."]}, "run_times": {"relaxation_and_ground_state": ["The learned potential PET-MAD, first guess at the structure, which DFT may not use (9 atoms): 11 s on 4 vCPUs (AMD EPYC).", "Our DFT code, r²SCAN single point, 3 runs (9 atoms): from 20 s (96 k-points, light settings) to 67 s (3×3×3 k-mesh, spin-polarised) on 4 vCPUs (AMD EPYC), summing to 2.3 min.", "Our DFT code, r²SCAN relaxation, 2 runs (9 atoms): 15 s (252 k-points, 2 steps) and 16 s (5×5×5 k-mesh, 5 steps) on 16 vCPUs (AMD EPYC).", "Our DFT code, r²SCAN single point with band energies (9 atoms, 5×5×5 k-mesh, bands at 81 k-points): 20 s on 16 vCPUs (AMD EPYC).", "Our DFT code, r²SCAN single point with density of states (9 atoms, 4×4×4 k-mesh, 8×8×8 k-mesh for the density of states): 13 s on 16 vCPUs (AMD EPYC).", "Our DFT code, r²SCAN+SOC single point with density of states (9 atoms, 4×4×4 k-mesh, 8×8×8 k-mesh for the density of states): 55 s on 16 vCPUs (AMD EPYC).", "Together these used 42 vCPU-minutes."]}}